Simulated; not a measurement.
{"reaction": "AlFCl2 → AlCl2 + F", "what": "Loss of F from dichlorofluoroaluminium as a radical, in the gas", "about": "Each species is calculated as one uncharged molecule in vacuum, in its lowest form found, whatever its form in a real solid, liquid or vapour. Molecules are chosen to fill series, and some have never been made.", "series": ["Loss of F from MFCl2 as a radical, in the gas", "Loss of X from AlCl2X as a radical, in the gas", "Loss of F from AlFZ2 as a radical, in the gas", "Loss of F from AlFₙCl₃₋ₙ as a radical, in the gas"], "method": {"program": "The DFT code, in Gaussian basis sets, with all electrons and scalar relativity (X2C).", "structures": "Shapes, conformers and spins were searched with the learned potential OrbMol-v2. The lowest few of each spin were then relaxed in PBE0-D3(BJ), which also gave the harmonic vibrations. That used x2c-TZVPPall on C and H, and the energies' basis on other atoms.", "energies": "Single points on those structures, each with a search for lower electronic states, in x2c-TZVPPall (quadruple zeta from K on) with added diffuse functions, and with no counterpoise correction. Open shells are unrestricted, and so is a singlet where that lowers it. Each species has the spin that is lowest in ωB97M-V, which is the main method. ωB97M(2) is a double hybrid.", "CCSD(T)": "On restricted Hartree–Fock orbitals, in x2c-TZVPPall, plus MP2's change on going to x2c-QZVPPall with added diffuse functions. Hf to Hg instead have cc-pwCVTZ-PP and cc-pwCVQZ-PP, with core potentials. The valence is correlated, with any shells just under it, and the rest is frozen. It isn't extrapolated to a complete basis.", "thermal_terms": "An ideal gas at 1 bar, of rigid rotors with PBE0-D3(BJ)'s unscaled harmonic vibrations. The entropy of modes under about 100 cm⁻¹ is damped by Grimme's formula. Only one conformer counts, so entropies and free energies of floppy molecules are rough. All the methods share these terms, and the spin–orbit shift.", "charges_and_bond_orders": "Intrinsic charges and spin populations come from the DFT code's own form of intrinsic atomic orbitals, and bond orders are Wiberg–Mayer indices in similar orbitals.", "spin_orbit_coupling": "Only degenerate radicals' first-order lowering is counted, from their PBE0 orbitals, or for a free atom from the DFT code's built-in PBE atom."}, "check_against_measurements": "This reaction counts as unchecked, as the check had too few cases like it. On 36 measured main-group bond enthalpies (nearly all to H, halogens or alkyls, and none of them to Ga or In), ωB97M-V is off by a mean of 10 kJ/mol (3.1%), and passes the marks that were set beforehand.", "check_of_the_search": "Of 139 random reactions that were searched again, with 2.5 times the effort and other random starts, 0 of 263 species and 2 of 32 saddles came out over 4 kJ/mol lower. The largest fall in a barrier was 41 kJ/mol (13%). The reaction enthalpies moved by a mean of 0.1 kJ/mol (0.04%). That leaves out 1 whose repeat hadn't ended.", "products_less_reactants": {"enthalpy_at_298_K_kJ_per_mol": {"ωB97M-V": 641.7, "PBE0-D3(BJ)": 612.9, "r²SCAN-D4": 626.3, "ωB97M(2)": 634.7, "CCSD(T)": 644.3}, "agreement": "The 5 values agree on its sign. They span 31 kJ/mol, or 5% of ωB97M-V's.", "its_parts_kJ_per_mol": {"ωB97M-V electronic energy": 647.9, "spin–orbit shift": -1.7, "PBE0-D3(BJ) zero-point energy": -8.2, "heating to 298 K": 3.6}, "PBE0-D3(BJ)_entropy_at_298_K_J_per_mol_K": 138, "ωB97M-V_Gibbs_energy_at_1_bar_kJ_per_mol": {"298 K": 601, "500 K": 573, "700 K": 545}, "D3(BJ)_dispersion's_part_of_PBE0's_value_kJ_per_mol": 1.0}, "the_broken_bond_in_PBE0-D3(BJ)": {"ligand": "F", "distances_Å": {"Al–F": 1.633}, "bond_order": 0.65, "relaxed_force_constant_N_per_m": 493, "ligand's_intrinsic_charge_e": -0.6, "ligand's_Bader_charge_e": -0.86, "electronic_energy_to_part_the_unrelaxed_fragments_kJ_per_mol": 621, "their_relaxation_afterwards_kJ_per_mol": {"the rest": -2, "the ligand": 0}}, "ceilings_on_the_rate": {"method": "A rough ceiling, as no path was searched: the equilibrium constant, times the rate at which the two products would rejoin if every collision of hard spheres 5 Å across did so, and at most kT/h. A barrier to rejoining, a change of spin or the need to line up makes the real rate lower, perhaps by powers of ten. It's the forward rate alone, in the high-pressure limit, so a small molecule at a reactor's pressure can be far slower, and a surface far faster. The rates aren't checked against measurements, and an error of 10 kJ/mol changes one 8-fold at 300 °C. The methods share their entropies, whose error can be tenfold too, and isn't in the spread.", "200 °C": {"log10_of_the_rate_per_s": {"ωB97M-V": -53.6, "PBE0-D3(BJ)": -50.5, "r²SCAN-D4": -51.9, "ωB97M(2)": -52.9, "CCSD(T)": -53.9}, "spread_across_methods_in_powers_of_ten": 3.5, "in_ωB97M-V": {"set_by": "the products' parting", "ΔH_kJ_per_mol": 642, "log10_of_the_prefactor_of_exp(−ΔH/RT)_per_s": 17.3}}, "300 °C": {"log10_of_the_rate_per_s": {"ωB97M-V": -41.3, "PBE0-D3(BJ)": -38.7, "r²SCAN-D4": -39.9, "ωB97M(2)": -40.7, "CCSD(T)": -41.6}, "spread_across_methods_in_powers_of_ten": 2.9, "in_ωB97M-V": {"set_by": "the products' parting", "ΔH_kJ_per_mol": 642, "log10_of_the_prefactor_of_exp(−ΔH/RT)_per_s": 17.2}}, "400 °C": {"log10_of_the_rate_per_s": {"ωB97M-V": -32.6, "PBE0-D3(BJ)": -30.4, "r²SCAN-D4": -31.5, "ωB97M(2)": -32.1, "CCSD(T)": -32.9}, "spread_across_methods_in_powers_of_ten": 2.4, "in_ωB97M-V": {"set_by": "the products' parting", "ΔH_kJ_per_mol": 642, "log10_of_the_prefactor_of_exp(−ΔH/RT)_per_s": 17.2}}}, "species": [{"species": "AlFCl2", "name": "dichlorofluoroaluminium", "formula": "AlCl2F", "spin": "singlet", "starts_relaxed": {"by the learned potential": 16, "by DFT, until clearly higher": 3}, "in_PBE0-D3(BJ)": {"bonds_to_the_centre": [{"ligand": "F", "count": 1, "distances_Å": {"Al–F": 1.633}, "bond_order": 0.65, "relaxed_force_constant_N_per_m": 493, "ligand's_intrinsic_charge_e": -0.6}, {"ligand": "Cl", "count": 2, "distances_Å": {"Al–Cl": 2.064}, "bond_order": 0.98, "relaxed_force_constant_N_per_m": 289, "ligand's_intrinsic_charge_e": -0.35}], "angles_degrees": {"Cl–Al–Cl": [121], "Cl–Al–F": [119]}, "centre's_charge_e": {"intrinsic": 1.3, "Bader": 2.46}, "dipole_moment_D": 0.49, "highest_filled_level_eV": -9.66, "orbital_gap_eV": 8.11, "zero_point_energy_kJ_per_mol": 15.2, "entropy_at_298_K_J_per_mol_K": 311, "strongest_harmonic_infrared_bands_[cm⁻¹,km/mol]": [[201, 23], [232, 56], [438, 7], [636, 213], [886, 146]], "atoms_Å": "Al 0.000 0.000 0.000; F 0.338 0.968 -1.271; Cl 1.447 -0.322 1.436; Cl -1.865 -0.874 0.135"}}, {"species": "AlCl2", "name": "aluminium dichloride", "formula": "AlCl2", "spin": "doublet", "⟨S²⟩_in_ωB97M-V": 0.751, "starts_relaxed": {"by the learned potential": 8, "by DFT, until clearly higher": 3}, "in_PBE0-D3(BJ)": {"bonds_to_the_centre": [{"ligand": "Cl", "count": 2, "distances_Å": {"Al–Cl": 2.101}, "bond_order": 1.0, "relaxed_force_constant_N_per_m": 241, "ligand's_intrinsic_charge_e": -0.36}], "angles_degrees": {"Cl–Al–Cl": [119]}, "centre's_charge_e": {"intrinsic": 0.72, "Bader": 1.63}, "centre's_intrinsic_spin_population": 0.83, "dipole_moment_D": 1.49, "highest_filled_level_eV": -6.72, "orbital_gap_eV": 3.38, "zero_point_energy_kJ_per_mol": 7.0, "entropy_at_298_K_J_per_mol_K": 290, "strongest_harmonic_infrared_bands_[cm⁻¹,km/mol]": [[144, 7], [456, 46], [571, 169]], "atoms_Å": "Al 0.000 0.000 0.000; Cl 0.997 0.455 -1.792; Cl 0.917 -1.303 1.369"}}, {"species": "F", "name": "fluorine atom", "formula": "F", "smiles": "[F]", "spin": "doublet", "⟨S²⟩_in_ωB97M-V": 0.752}], "run_times": ["search over shapes, conformers and spins, with the learned potential OrbMol-v2, 2 runs (3 to 4 atoms): 9 to 13 s each on 4 vCPUs (AMD EPYC).", "PBE0-D3(BJ) relaxations and vibrations, in the DFT code, 3 runs (1 to 4 atoms): 4 to 41 s each on 4 vCPUs (AMD EPYC).", "single points in four functionals, with PBE0's charges and bond orders, in the DFT code, 3 runs (1 to 4 atoms): 3 to 16 s each on 4 vCPUs (AMD EPYC).", "CCSD(T) in a triple-zeta basis, and MP2 in a quadruple-zeta one, in the DFT code (4 atoms): 8 s on 8 vCPUs (AMD EPYC).", "CCSD(T) in a triple-zeta basis, and MP2 in a quadruple-zeta one, in the DFT code, 2 runs (1 to 3 atoms): 4 to 8 s each on 4 vCPUs (AMD EPYC).", "PBE0-D3(BJ) single points of the two unrelaxed fragments, in the DFT code (3 atoms): 5 s on 4 vCPUs (AMD EPYC)."]}